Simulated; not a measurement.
{"formula": "SrZrO3", "space_group": "I4/mcm", "property": "point defect", "of": {"defect": "Nb on Zr's site"}, "method": {"name": "DD-RSH-CAM supercell at one k-point, with the atoms held where r²SCAN left them after a search in PBEsol, and corrected for its size", "program": "VASP 6.6.1, with our DFT code for the band gap and the permittivities, and pydefect 0.10.1 for the correction", "known_error": "Seventeen donors' levels were 0.19 eV from measured ones on average, but the six deeper than 0.1 eV were 0.4 off and the worst 1.7."}, "notes": ["Charges from +1 to −3 were calculated, in a supercell of 60 atoms whose images lie 10.0 Å apart. There, at one mean-value k-point, away from Γ, VASP relaxed 18 defect structures with PBEsol, and then, with r²SCAN, the best at each charge that the defect held. A relaxation stops, often at its first step in the second functional, once it is predicted to gain under 4 meV more in the first or 8 meV in the second, and that gain is counted. One that runs out of steps may have up to 50 meV left. The size correction (after Kumagai and Oba) uses a static permittivity of 30 to 52 by axis.", "Where Nb has a partly filled d or f shell, its levels are less sure, since its structures and spins are r²SCAN's, and a hybrid too can misplace such a shell.", "Each charge's spin was chosen in PBEsol, at a k-point that splits degenerate levels, so a higher one may be the true one. Only the nearest neighbours are listed, so longer bonds may be left out.", "The remaining notes are on the crystal's structure and ground state.", "A real form can lie above another if it is made at high pressure or temperature. DFT can also misrank two forms, as r²SCAN puts rutile above anatase, and hcp Co above bcc.", "The gap in r²SCAN is typically 20 to 30% too narrow, by our tests."], "caution": "Some of these results are doubtful; see the notes after them.", "structure": {"cell": {"a": 5.771, "c": 8.358}, "sites": [["Sr", "4b", 0, 0.5, 0.25], ["Zr", "4c", 0, 0, 0], ["O", "4a", 0, 0, 0.25], ["O", "8h", 0.192, 0.692, 0]], "relaxed_in": "r²SCAN", "starting_structure": "a calculated one from the Materials Project"}, "values": {"host_band_gap_eV": 6.48, "stable_charges": [1, 0, -1, -2], "transition_levels": [{"charges": "+1/0", "above_valence_band_eV": 4.82, "below_conduction_band_eV": 1.66}, {"charges": "0/-1", "above_valence_band_eV": 5.43, "below_conduction_band_eV": 1.05}, {"charges": "-1/-2", "above_valence_band_eV": 6.12, "below_conduction_band_eV": 0.37}]}, "ground_state": {"method": "r²SCAN", "program": "our DFT code", "energy_above_hull_meV_per_atom": 10, "magnetic_order": "none"}, "notes_on_the_results": {"notes": ["The perfect crystal gains by a distortion that a defect or a carrier set off in another calculation, so it is probably unstable at 0 K, and these numbers are for the undistorted form.", "VASP then ran DD-RSH-CAM on five of the defect's structures and on the perfect cell, with the atoms held. Those are the states that were stable in r²SCAN or might become so, and the hybrid hasn't tested any other charge. The valence-band top is the perfect cell's highest level, moved by r²SCAN's step from its k-point to the true top, and the gap of 6.5 eV is DD-RSH-CAM's by our DFT code. DD-RSH-CAM's share of exact exchange falls from 100% at short range to 24% at long range, which is the inverse of the crystal's electronic permittivity, and is half way between at 0.3 Å. Where a band edge is made of d levels whose shell isn't full, DD-RSH-CAM's gap can be far too wide: by 1 to 3 eV in the monoxides from MnO to NiO (Liu et al., 2020, J. Phys.: Condens. Matter 32, 015502). In our tests it is 0.7 eV too wide in TiO₂, whose shell is empty, and in LiCoO₂, whose cobalt has no moment, it is 6.5 eV where HSE06 gives 4.2.", "As the Fermi level rises through the gap, the defect's charge goes from +1 to 0, then −1, then −2. (+1/0) lies 4.82 eV above the valence-band top and 1.66 eV below the conduction-band bottom. (0/−1) lies 5.43 eV above the valence-band top and 1.05 eV below the conduction-band bottom. (−1/−2) lies 6.12 eV above the valence-band top and 0.37 eV below the conduction-band bottom.", "Counting from the valence-band top, the study from r²SCAN's energies, in HSE06's gap of 5.2 eV, has (+1/0) at 4.34 eV; (0/−1) at 4.67 eV; (−1/−2) at 5.13 eV. That puts (+1/0) 0.89 eV, (0/−1) 0.56 eV and (−1/−2) 0.09 eV below HSE06's conduction-band bottom.", "At a charge of +1, it has 6 O at 2.02 Å, where Zr had 6 O at 2.09 Å. At a charge of 0, with one unpaired electron and 86% of the atoms' spin on one Nb, it has 6 O at 2.02 to 2.10 Å, where Zr had 6 O at 2.09 Å. At a charge of −1, with two unpaired electrons and 89% of the atoms' spin on one Nb, it has 6 O at 2.10 to 2.15 Å, where Zr had 6 O at 2.09 Å. At a charge of −2, with three unpaired electrons and 83% of the atoms' spin on one Nb, it has 6 O at 2.15 to 2.18 Å, where Zr had 6 O at 2.09 Å.", "At a charge of −2, DD-RSH-CAM leaves a force of 0.9 eV/Å, net of any in the perfect cell, on an atom, so that state might gain up to some tenths of an eV by relaxing.", "The remaining notes are on the crystal's structure and ground state.", "The crystal lies 10 meV per atom above another structure of this formula, a measured one (COD 1528398) in space group Pnma."]}, "run_times": {"this_property": ["Our DFT code, r²SCAN DFPT permittivity and Born charges with their ground state (10 atoms, 75 k-points, further k-points of its own for the field's response): 19 s on 4 vCPUs (AMD EPYC).", "Our DFT code, RPA@r²SCAN dielectric matrix at one q-point with its ground state (10 atoms, 4 k-points, 1,249 empty bands, 150 eV screening cutoff): 31 s on 16 vCPUs (Intel Xeon).", "Our DFT code, DD-RSH-CAM single point (10 atoms, 75 k-points): 19 s on 16 vCPUs (AMD EPYC).", "Our DFT code, DD-RSH-CAM's screened stand-in single point with band energies (10 atoms, 75 k-points, bands at 3 k-points): 49 s on 16 vCPUs (AMD EPYC).", "Our DFT code, r²SCAN single point (10 atoms, 75 k-points): 4 s on 4 vCPUs (AMD EPYC).", "Our DFT code, HSE06 single point with band energies (10 atoms, 75 k-points, bands at 3 k-points): 31 s on 16 vCPUs (AMD EPYC).", "Our DFT code, r²SCAN single point with band energies (10 atoms, 5×5×5 k-mesh, bands at 4 k-points): 5 s on 4 vCPUs (AMD EPYC).", "Our DFT code, r²SCAN DFPT Γ-point phonons, permittivity and Born charges with their ground state (10 atoms, 75 k-points, further k-points of its own for the field's response): 15 s on 16 vCPUs (AMD EPYC).", "pydefect, finite-size charge corrections, 24 runs: 1 to 3 s each on 4 vCPUs (AMD EPYC), summing to 53 s.", "Its runs, timed or not, include those on the perfect crystal, and the semilocal search for the defect's structures."]}}